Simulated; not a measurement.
{"defect": "a dangling bond on Si, backed by three C", "passivant": "NH₂", "place": "0.8 Å into the 4H-SiC from interface 1, the Si face, (0001), of 4H-SiC under SiO₂", "stack": "SiO₂ on the polar faces of 4H-SiC", "series": ["one dangling bond's passivants (at H183, a dangling bond on Si, backed by three C) in a stack of SiO₂ on the polar faces of 4H-SiC, by the passivant", "NH₂ on the dangling bonds in a stack of SiO₂ on the polar faces of 4H-SiC"], "model": "The clean cell has 282 atoms and is 11.1 × 11.1 Å in the plane. It repeats 15 Å of 4H-SiC and 11 Å of amorphous SiO₂, with no vacuum. In the plane the 4H-SiC has r²SCAN's lattice constant (a = 3.078 Å). The film is one small, fully bonded network of about 2.2 g/cm³, which stands in for the glass. Interface 1 has 11 Si–O bonds to the film, with one C adatom on three Si. Interface 2 has eight C–Si and three C–O bonds to the film. The cell is one of 48 networks that were annealed by switching bonds under a model of springs, with eight H atoms on chosen sorts of site. The learned potential PET-MAD relaxed the lowest, and r²SCAN chose among eight for a low energy, a clean gap, a small field in the channel and a usual density. The cell was aged until 47 anneals and pushes with PET-MAD proposed nothing that r²SCAN put 0.01 eV lower. r²SCAN then relaxed its atoms and its period. A real interface has many local structures, and this is only one.", "method": "Plane-wave PAW DFT in our DFT code, with waves that fade out about a cutoff of 510 eV and end at 561, the one k-point (¼, ¼, ¼) and 0.01 eV of Gaussian smearing. The meta-GGA r²SCAN and the screened hybrid HSE06 each relaxed all the atoms, at a fixed lattice. The learned potential PET-MAD, which knows no charge, relaxed 12 starts of the bare defect and 60 with the passivant, and proposed their forms. Rough neutral single points, and then the relaxed states' orbitals, suggested which charges could be stable with the Fermi level between about -1.6 and 4.7 eV on HSE06's scale below. No charge past ±4 was tried, nor past ±2 in a cell that differs from the clean one only by an O atom or an added H. r²SCAN relaxed the likeliest forms, and any that were built by rule, with the charge +1, 0 or −1 when bare and 0 with the passivant. In each charge that the passivated one held, it also relaxed any new form among the lowest two that another learned potential found from those forms and 32 or more distortions. For the passivated defect that search had two rounds, whose starts and forms are counted together, repeats included. The second had more and other distortions, and handed up to twice as many forms to r²SCAN. HSE06 relaxed the lowest of them, and further starts. Each charge's lowest state was then solved again with a free spin and a search for lower electronic states. A charge counts only if it stays at the defect, and its periodic images are removed by this study's own solution of Komsa and Pasquarello's model for layered dielectrics. The single points are only of the charges that HSE06 holds. So small a cell can't show a shallow level. A layer's band edges are calculated apart, in the same functional on a k-mesh, and lined up by the potential at its inner atoms. They are the bulk material's, and lack a thin layer's confinement, though a monolayer's are those of the lone sheet. A crystal's have r²SCAN's shift from spin–orbit coupling, which nothing else has, and a glass's lie in the tails of its bands. No energy has vibrations or temperature.", "known_errors": "Against 10 measured activation energies of H₂'s reaction with dangling bonds and of the H's loss, with zero-point terms, HSE06 was 0.35 eV off on average (16% of their size). That missed our marks, but beat predicting no change between like cases. The others' mean misses were: HISS 0.36 eV (17%), r²SCAN 0.39 eV (18%). At the Si and Ge of a channel, its barriers counted from H₂ in the gas were on average 0.33 eV too low (21%), and its energies to free an H atom 0.48 eV too high (18%). Some of the measured barriers count from H₂ dissolved in the oxide, which could move that first error by 0.1 eV (6%) either way. Those are all in Si, SiGe, SiC or SiO₂, and no other material's, passivant's or step's energy was checked. r²SCAN's anharmonic X–H stretches were on average 2.6% from 12 measured ones, some of them on free surfaces. That failed our check, as it did no better between like cases than predicting no change. Against 10 measured levels of dangling bonds at Si and SiC under SiO₂, HSE06 was 0.58 eV off on average (28% of the gap). That failed our check, as it did no better between like cases than predicting no change. On Si its +1/0 levels were on average 0.31 eV too low (28%), and its 0/−1 levels 0.13 eV too high (12%). On SiC those of a C adatom over a second-layer C, which may not be the measured centre, were 2.01 eV too high (62%). On the hollow site, which was tried afterwards, its +1/0 level was 0.43 eV too low (13%), and its 0/−1 level 0.92 eV too high (28%). Against 46 measured levels of main-group defects in bulk crystals, placed in the middle of such stacks' channels, HSE06 gave a value for 43, and was 0.13 eV off on average (7% of the gap). That missed our marks, but beat predicting no change between like cases. Against 24 measured levels of transition metals placed likewise, HSE06 was 0.18 eV off on average (13% of the gap). That passed our check. Against 9 measured levels in insulators, which are less surely assigned, HSE06 gave a value for 7, and was 0.54 eV off on average (8% of the insulator's calculated gap), mostly too low. That missed our marks, but beat predicting no change between like cases. Against 36 measured valence offsets at insulators, HSE06 was 0.73 eV off on average (36% of their size), mostly too low. That missed our marks, but beat predicting no change between like cases. HSE06's isotropic hyperfine couplings were a median of 22% from 9 measured ones. That missed our marks, but beat predicting no change between like cases. This stack's HSE06 barrier for holes from 4H-SiC into amorphous SiO₂, at its (0001) face, is 0.64 eV (23%) under the median of 4 laboratories' measurements, which span 1.1 eV. This stack's HSE06 barrier for electrons from the valence edge of 4H-SiC into amorphous SiO₂, at its (0001) face, is 0.72 eV (12%) under one laboratory's measurement. A 4×4 k-mesh moved r²SCAN's formation energies of seven defects by up to 0.03 eV (about 1%) in a stack on Si that is 12 Å wide, and a Si vacancy's by 0.18 eV (about 5%) in one of 11 Å. The search for forms had one round unless the method says two, and it can miss a lower one, above all in a glass. After one round, a harder search put some charge over 0.1 eV lower in r²SCAN in 18 of 70 random defects, by 0.55 eV on average (19% of those formation energies) and up to 1.3. After two, a third round did so in 8 of 50 others, by 0.47 eV on average (23% of those formation energies) and up to 1.0. A state with fewer than two unpaired electrons had our DFT code's light search for lower electronic states, and its standard one lowered none of 180 such states. In 139 defects, VASP's r²SCAN levels on the same structures differed by 0.02 eV on average (0.8% of the first layer's HSE06 gap). In 73 cases drawn at random, a wider search from another seed found a passivated form over 0.1 eV lower in r²SCAN for 21, by up to 3.44 eV (74% of its binding energy). In 69 cases, VASP's r²SCAN binding energy on the same structures differed by 0.03 eV on average (0.5%).", "notes": ["The stack was built round an H atom at this site, so a larger passivant may have less room than one that was there as the insulator grew.", "In each charge the search preferred forms in which the passivant stays as a cap on that atom. One with other bonds can be lower.", "In HSE06 the passivant isn't only a cap, as it also bonds to other atoms: in charge 0, Si220. Such a charge's energies aren't those of one bond.", "With the passivant: No other charge was run, as no form had an orbital at the defect that could take one in that range. This cell can't show a shallow level.", "With the passivant: The defect may have further levels in its own layer's wider gap, since a charge whose orbital lies in the bands of 4H-SiC can't be kept on it here.", "With the passivant: In charge 0 it lies 0.7 Å into the amorphous SiO₂ from interface 1, the Si face, (0001), of 4H-SiC under SiO₂."], "conventions": "Edges, levels and orbitals count from each functional's own valence edge of 4H-SiC, where that layer comes nearest to the bare defect. A built-in field makes that edge vary with depth, which moves any energy that changes the charge. A binding energy is what it takes to remove the passivant, and a reaction energy is negative where passivation gives energy off. An energy at an edge or at mid-gap has the Fermi level there in 4H-SiC, and each defect in its lowest held charge. Atoms keep their numbers in the clean stack, added ones follow those, and z runs across the layers. Each near atom is at its periodic image nearest the defect, so a bond may cross the cell's edge. An IAO charge is an atom's charge in our DFT code's intrinsic atomic orbitals.", "band_edges_eV": {"HSE06": {"4H-SiC": {"valence": 0.0, "conduction": 3.13}, "amorphous SiO₂": {"valence": -2.17, "conduction": 5.3}}, "HISS": {"4H-SiC": {"valence": 0.0, "conduction": 3.67}, "amorphous SiO₂": {"valence": -2.55, "conduction": 5.99}}, "TASK": {"4H-SiC": {"valence": 0.0, "conduction": 2.96}, "amorphous SiO₂": {"valence": -2.02, "conduction": 6.48}}, "r²SCAN": {"4H-SiC": {"valence": 0.0, "conduction": 2.6}, "amorphous SiO₂": {"valence": -1.76, "conduction": 4.6}}, "G₀W₀ from HSE06, in the bulk crystal, on HSE06's scale, with no like correction to the defect's levels": {"known_error": "G₀W₀'s edges aren't shown to be better than the hybrids'. It has no vertex terms or vibrations, its gap of Si is 1.41 eV, or 26% over the 1.12 measured at room temperature, and a start from r²SCAN made seven crystals' gaps 6 to 15% narrower.", "4H-SiC": {"valence": -0.68, "conduction": 3.01}}}, "binding_energy_eV": {"against a free NH₂ radical": {"with both in charge 0": {"HSE06": 3.42, "HISS": 3.47, "r²SCAN": 3.49}, "at the valence edge": {"HSE06": 1.7, "HISS": 1.48, "r²SCAN": 2.23}, "at mid-gap": {"HSE06": 3.27, "HISS": 3.31, "r²SCAN": 3.49}, "at the conduction edge": {"HSE06": 3.34, "HISS": 3.34, "r²SCAN": 3.49}}}, "reaction_energy_at_mid-gap_eV": {"exchanging atoms with N₂ molecules and H₂ molecules": {"HSE06": -1.79, "HISS": -1.96, "r²SCAN": -2.01}, "from NH₃, giving off 1/2 H₂": {"HSE06": -0.68, "HISS": -0.74, "r²SCAN": -1.02}}, "effect on the gap of 4H-SiC": {"bare, it has a deep level in the gap; with the passivant, it is neutral across the gap": ["HSE06", "HISS", "r²SCAN"]}, "lowest_held_charges_as_the_Fermi_level_rises_through_that_gap": {"bare": {"HSE06": ["+1", "0", "−1"], "HISS": ["+1", "0", "−1"], "TASK": ["+1", "0"], "r²SCAN": ["+1", "0"]}, "passivated": {"HSE06": ["0"], "HISS": ["0"], "r²SCAN": ["0"]}}, "charge_transition_levels_eV": {"bare": {"+1/0": {"HSE06": 1.72, "HISS": 1.99, "TASK": 1.47, "r²SCAN": 1.26}, "0/−1": {"HSE06": 3.05, "HISS": 3.54, "TASK": 2.97, "r²SCAN": 2.67}}, "passivated": "No deep level was found."}, "agreement_of_the_functionals": {"spread_of_the_binding_energy_at_mid-gap": "0.22 eV, or 7% of HSE06's binding energy", "all_give_the_reaction_with_the_elements_one_sign": true, "all_give_one_effect_on_the_gap": true}, "bare_at_mid-gap_in_HSE06": [{"charge": "+1", "net_spin_moment_mu_B": 0, "atoms": [{"atom": "Si171", "bonds_angstrom": {"C156": 1.813, "C155": 1.817, "C153": 1.822}, "bond_angles_degrees": [116.4, 117.7, 119.1], "iao_charge": 1.18, "iao_charge_in_the_clean_stack": 0.9}], "largest_move_of_a_host_atom_angstrom": {"within 5 Å": 0.38, "beyond": 0.14}, "localised_orbitals": [{"eV": 2.19, "spin": "both", "filling": 0.0, "share_on_the_near_atoms": 0.81, "largest_shares": {"Si171": 0.39}}], "included_correction_for_periodic_images_eV": 0.1}], "passivated_in_HSE06": [{"charge": "0", "net_spin_moment_mu_B": 0, "atoms": [{"atom": "N283", "bonds_angstrom": {"H285": 1.012, "H284": 1.02, "Si171": 1.786, "Si220": 2.164}, "bond_angles_degrees": [97.7, 104.1, 106.2, 107.7, 113.2, 125.1], "iao_charge": -0.84}, {"atom": "H284", "bonds_angstrom": {"N283": 1.02}, "iao_charge": 0.32}, {"atom": "H285", "bonds_angstrom": {"N283": 1.012}, "iao_charge": 0.31}, {"atom": "Si171", "bonds_angstrom": {"N283": 1.786, "C156": 1.867, "C153": 1.892, "C155": 1.903}, "bond_angles_degrees": [99.8, 107.0, 108.8, 109.7, 112.5, 118.7], "iao_charge": 1.17, "iao_charge_in_the_clean_stack": 0.9}], "new_bonds_angstrom": {"Si171–N283": 1.79, "Si220–N283": 2.16, "N283–H284": 1.02, "N283–H285": 1.01}, "largest_move_of_a_host_atom_angstrom": {"within 5 Å": 0.46, "beyond": 0.18}, "included_correction_for_periodic_images_eV": 0.0, "near_atoms_angstrom": {"N283": [0.23, 0.05, 0.29], "H284": [-0.31, 0.91, 0.36], "H285": [-0.31, -0.63, 0.8], "Si171": [0.4, -0.33, -1.45], "Si220": [1.86, 0.62, 1.59], "C153": [-1.3, -0.91, -2.05], "C156": [0.85, 1.36, -2.11], "O277": [-2.63, 0.5, 0.08], "O264": [1.62, -0.97, 2.0], "O225": [-0.4, 2.77, 0.1], "O241": [2.37, 1.49, 0.24], "Si179": [-2.55, 0.36, -1.55], "C155": [1.73, -1.58, -1.99], "Si172": [-0.42, 2.61, -1.55], "O236": [0.84, 1.49, 2.56], "O226": [0.9, -2.97, 0.28], "Si174": [2.54, 1.76, -1.36], "Si211": [1.41, -2.53, 1.77], "Si168": [1.2, -3.26, -1.33], "Si173": [3.52, -1.18, -1.44], "Si138": [-1.29, -0.89, -3.98], "Si141": [0.86, 1.35, -3.98], "Si140": [1.72, -1.61, -3.92]}}], "hydrogen's_vibrations_in_r²SCAN": {"charge": "0", "stretches_with_only_that_bond's_atoms_moving_per_cm": [{"bond": "N283–H285", "length_angstrom": 1.014, "with_H": {"harmonic": 3516, "anharmonic_fundamental": 3372}, "with_D": {"harmonic": 2569, "anharmonic_fundamental": 2492}}]}, "run_times": ["r²SCAN relaxation in our DFT code, 13 runs (281 to 284 atoms): 48 to 283 s each on 16 vCPUs (AMD EPYC, Intel Xeon).", "search of the defect's forms with the learned potential PET-MAD, 3 runs (281 to 284 atoms): 372 to 990 s each on 16 vCPUs (AMD EPYC).", "r²SCAN single point with a search for lower states in our DFT code, 4 runs (281 to 284 atoms): 100 to 358 s each on 16 vCPUs (AMD EPYC, Intel Xeon).", "r²SCAN rough single points on the proposed forms in our DFT code, 5 runs (281 to 284 atoms): 73 to 189 s each on 16 vCPUs (AMD EPYC, Intel Xeon).", "r²SCAN single point with a search for lower states in our DFT code (281 atoms): 14 s on one H200.", "HSE06 relaxation in our DFT code, 4 runs (281 to 284 atoms): 184 to 367 s each on 16 vCPUs (AMD EPYC, Intel Xeon).", "HSE06 single point with a search for lower states in our DFT code, 4 runs (281 to 282 atoms): 29 to 42 s each on one H200.", "HSE06 relaxation in our DFT code (281 atoms): 15 s on one H100.", "HISS single point with a search for lower states in our DFT code, 2 runs (281 atoms): 53 to 61 s each on one H100.", "HISS single point with a search for lower states in our DFT code, 2 runs (281 to 282 atoms): 53 to 57 s each on one H200.", "TASK single point with a search for lower states in our DFT code, 3 runs (281 to 282 atoms): 84 to 191 s each on 16 vCPUs (AMD EPYC).", "TASK single point with a search for lower states in our DFT code (281 atoms): 15 s on one H200.", "relaxations with a learned potential, and not DFT, 2 runs (284 atoms): 10 to 17 s each on one shared H100.", "HSE06 single point with a search for lower states in our DFT code (284 atoms): 580 s on 32 vCPUs (AMD EPYC).", "HISS single point with a search for lower states in our DFT code (284 atoms): 858 s on 32 vCPUs (Intel Xeon).", "r²SCAN displacements of hydrogen in our DFT code (284 atoms): 246 s on 16 vCPUs (Intel Xeon 6975P-C)."]}